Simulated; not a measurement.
{"formula": "Ag2NiRhF8", "space_group": "P2/m", "property": "magnetic ordering temperature, exchange couplings and magnons", "method": {"name": "r²SCAN linear response, with a classical Monte Carlo", "program": "The DFT code and UppASD 6.0.2"}, "notes": ["These values belong to the calculated collinear order, which may well not be the real one, and another order would have others.", "The spins are turned slightly, with all the electrons free to relax, and the energy is mapped on E = −Σ J e·e over pairs of unit vectors, so a positive J favours parallel spins.", "The response leaves out the U with which the crystal was relaxed.", "The Curie–Weiss temperature is much rougher than an ordering temperature, and can have the wrong sign where couplings compete.", "A coupling's neighbours are the number of such pairs that an atom of its first site has, on average.", "The remaining notes are on the crystal's structure and ground state.", "r²SCAN+U can choose the wrong magnetic order, or give one to a crystal that really has none."], "caution": "Some of these results are doubtful; see the notes after them.", "values": {"curie_temperature_K": 76, "mean_field_temperature_K": 108, "curie_weiss_temperature_K": 108, "model_keeps_the_order": true, "magnon_bandwidth_meV": 86, "spin_wave_stiffness_meV_Å2": 286, "exchange_stiffness_pJ_per_m": 0.69, "mean_spins_with_what_they_induce_μB": {"Ni": 1.0}, "chief_couplings": [{"pair": "Ni–Ni", "distance_Å": 5.05, "neighbours": 2, "J_meV": 0.28}, {"pair": "Ni–Ni", "distance_Å": 5.2, "neighbours": 2, "J_meV": 0.55}, {"pair": "Ni–Ni", "distance_Å": 6.34, "neighbours": 2, "J_meV": 2.29}, {"pair": "Ni–Ni", "distance_Å": 7.04, "neighbours": 2, "J_meV": 7.39}, {"pair": "Ni–Ni", "distance_Å": 8.2, "neighbours": 4, "J_meV": 0.09}, {"pair": "Ni–Ni", "distance_Å": 9.47, "neighbours": 4, "J_meV": 1.18}]}, "structure": {"cell": {"a": 5.046, "b": 6.337, "c": 5.2, "beta": 93.19}, "sites": [["Ag", "2i", 0, 0.2412, 0], ["Ni", "1g", 0.5, 0, 0.5], ["Rh", "1h", 0.5, 0.5, 0.5], ["F", "2m", 0.2605, 0, 0.1993], ["F", "2n", 0.25, 0.5, 0.1967], ["F", "4o", 0.3049, 0.2586, 0.6419]], "relaxed_in": "r²SCAN+U (U = 2.4 eV on Ni)", "starting_structure": "a calculated one from the Alexandria database"}, "ground_state": {"method": "r²SCAN+U", "program": "dft", "energy_above_hull_meV_per_atom": 40, "magnetic_order": "ferromagnetic", "kind_of_order_is_decided_in_this_method": false}, "notes_on_the_results": {"notes": ["An oxide or a halide without a gap is often a false metal, whose couplings can be far from the real crystal's.", "In this calculation it is a metal. The moments on Ag (0.22 μB) and Rh (0.15 μB) count as induced, and not as spins. Induced moments are by Hirshfeld's partitioning.", "All of one atom's couplings add up to: Ni +27.9 meV. The model fades them out between 12 and 24 Å, and each sum is of the faded ones, though the chief couplings are given whole.", "In the model this order is stable against every small turn, so no spiral, canting or other order lies lower.", "Moments this small change their size as they turn, which the model leaves out, so the temperatures may be wrong by a factor of two or more.", "The magnons are from linear spin-wave theory without anisotropy. Their stiffness is the geometric mean of three principal values that run from 48 to 1200 meV Å². The higher magnons would be broadened by the electrons' spin flips. The model holds these small moments at a fixed size, so its magnons may be far off.", "The response is on a k-mesh of 550 points, with a smearing of 0.1 eV.", "A metal's distant couplings converge slowly. In our test on 142 metals of up to 16 atoms, by the force theorem, a k-mesh 1.5 times as fine, with the couplings faded out by 36 Å, changed the mean-field temperature by a median 1%. It changed those stiffnesses and magnon speeds that we would give as values by a median 3%, and one in ten by over 14%, and it reversed the order's stability against small turns in 9 of the metals.", "The remaining notes are on the crystal's structure and ground state.", "The magnetic order is undecided, since the lowest states are too close to rank with confidence.", "The crystal comes out as a metal with its U, which suits insulators: a U favours moments, and an order of charges or orbitals that would open a gap can be missed."]}, "run_times": {"this_property": ["r²SCAN single point (12 atoms, 96 k-points, spin-polarised, light settings): 30 s on 4 vCPUs (AMD EPYC).", "r²SCAN single point with exchange couplings (12 atoms, 550 k-points, spin-polarised): 6.0 min on 8 vCPUs (Intel Xeon).", "UppASD, classical Heisenberg Monte Carlo temperature scan with the model's ground state and spin waves (1 spin and 169 couplings per cell, supercells of some thousands of spins): 2.5 min on 2 vCPUs (AMD EPYC).", "Together these used 55 vCPU-minutes."]}}